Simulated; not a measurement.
{"material": "amorphous Ni₇₅P₂₅", "nominal_atomic_percent": {"Ni": 75, "P": 25}, "how_its_cells_were_made": "The learned potential PET-MAD-S 1.6 cooled 6 melts of about 100 atoms (starting temperature 1500 to 1800 K) at 17 to 20 K/ps, with its pressure corrected to DFT's, to 45% of their starting temperature, and then to 300 K in a few ps. VASP, in r²SCAN at one k-point, with collinear spin from a ferromagnetic start, then relaxed each glass's atoms and volume at 0 K. So fast a quench leaves more disorder than a real glass has, and the composition may really crystallise or unmix.", "cell": "Number 4 of 6. One cell's values scatter about the glass's.", "atoms_in_the_cell": {"Ni": 77, "P": 26}, "structure": {"method": "A learned potential's quench, relaxed in r²SCAN by VASP.", "cubic_cell_side_angstrom": 10.383, "positions_angstrom": {"Ni": [[8.17, 8.49, 9.89], [6.16, 7.18, 0.79], [9.38, 5.29, 2.2], [8.99, 7.59, 5.2], [1.76, 3.41, 1.48], [8.57, 6.0, 10.11], [4.02, 1.53, 5.61], [3.17, 2.4, 3.42], [5.75, 3.08, 2.76], [1.49, 0.65, 4.49], [1.43, 9.88, 2.39], [4.32, 9.38, 0.77], [4.2, 3.53, 1.07], [7.16, 8.54, 6.73], [4.87, 7.88, 4.26], [6.75, 5.04, 8.89], [4.3, 5.72, 6.66], [5.64, 1.03, 1.4], [8.55, 8.97, 2.93], [2.15, 7.31, 7.34], [4.62, 8.13, 6.84], [9.15, 4.2, 8.59], [0.06, 5.28, 6.24], [7.22, 4.58, 1.29], [10.15, 9.03, 0.88], [0.5, 8.39, 9.0], [3.15, 8.75, 9.08], [3.05, 1.19, 1.32], [9.08, 9.63, 7.69], [5.49, 2.06, 7.63], [9.72, 2.89, 1.64], [8.33, 6.21, 7.3], [8.21, 0.28, 1.1], [3.77, 10.02, 3.25], [3.82, 10.31, 7.53], [4.4, 1.03, 9.64], [8.57, 5.27, 4.74], [6.3, 4.28, 6.61], [8.66, 10.01, 5.2], [2.23, 8.02, 1.02], [5.26, 5.6, 2.68], [4.26, 3.98, 8.91], [8.11, 3.31, 3.36], [0.55, 1.04, 0.56], [9.7, 0.77, 3.15], [6.44, 2.4, 5.1], [5.75, 8.66, 8.94], [2.86, 2.14, 7.96], [0.02, 3.17, 4.21], [8.73, 2.12, 9.87], [2.54, 7.83, 3.41], [2.03, 4.78, 9.96], [6.52, 6.49, 5.42], [3.61, 6.02, 0.94], [6.25, 2.83, 10.07], [7.25, 0.86, 3.33], [2.27, 5.14, 4.82], [6.09, 9.15, 2.55], [7.65, 1.14, 6.84], [7.39, 6.73, 3.02], [2.97, 9.3, 5.45], [4.48, 6.5, 9.03], [10.23, 1.39, 6.44], [1.0, 7.28, 5.16], [7.11, 0.42, 9.16], [0.35, 5.98, 8.54], [0.15, 7.49, 2.84], [2.19, 4.64, 7.43], [1.16, 0.31, 8.59], [4.53, 4.1, 4.7], [5.7, 10.06, 5.2], [0.76, 2.83, 9.3], [0.4, 6.56, 0.52], [8.69, 3.42, 6.35], [1.64, 5.69, 2.39], [1.93, 2.82, 5.74], [0.58, 9.39, 6.27]], "P": [[10.2, 4.45, 0.19], [8.63, 1.78, 4.88], [2.85, 2.6, 10.03], [6.45, 9.51, 0.42], [8.76, 7.36, 1.39], [9.47, 0.01, 9.62], [10.11, 7.51, 7.13], [6.18, 6.7, 7.6], [7.42, 2.94, 8.18], [5.93, 10.24, 7.38], [2.02, 0.66, 6.56], [2.24, 6.84, 9.51], [0.22, 5.48, 4.03], [5.44, 5.08, 0.18], [5.09, 1.22, 3.69], [3.2, 7.09, 5.42], [1.15, 1.78, 2.68], [7.05, 8.46, 4.47], [3.33, 4.52, 2.88], [0.39, 3.39, 7.22], [2.17, 9.99, 0.14], [7.5, 2.34, 1.45], [6.59, 4.65, 4.19], [4.02, 3.54, 6.71], [0.15, 9.23, 4.12], [4.33, 7.72, 2.17]]}}, "density": {"method": "The volume that VASP's r²SCAN gave after the learned potential's quench.", "known_error": "Against 31 measured amorphous metals it was 3% high on average, and its root-mean-square error in a change was 9%.", "g_per_cm3": 7.9}}